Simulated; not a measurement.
{"formula": "Zn4O(PO4)2", "space_group": "P2_1", "property": "orbital make-up of the electronic states", "method": {"name": "r²SCAN, with Löwdin's projections of the states", "program": "our DFT code", "known_error": "In our tests on 61 crystals, our DFT code and VASP agreed within 0.05 eV on a centre and 1 point on a share nine times in ten, but another choice of orbitals often changes a share by 10 to 60% of itself, and typically moves a centre by 0.1 eV, or by 0.3 for an early metal's d and 0.7 for a metal's p."}, "notes": ["Our DFT code projects the states on free atoms' orbitals, made orthogonal by Löwdin's method, and our own script averages over energy, so counts and shares are approximate.", "A shell's centre is the mean energy of the middle 80% of its filled states, over all its element's atoms, and its marks are the means around their 10% and 90% points. Its count includes its share of the bonds, so a formally empty shell has one too.", "What a shell has below the lowest energy that is counted, as in the 2s bands of N, O and F, is left out, so its count can be short.", "In our tests against measurement (in arXiv:1505.05245 and arXiv:2007.11150), r²SCAN put the d states of Zn and Cd 1.6 to 3.2 eV too high.", "Energies are from the valence-band top, and states are counted down to −12 eV, or −17 for Zn 3d. A shell may have gaps between its marks, so its centre is a mean and needn't be a level. Weight in a distant band can pull a mark far out, and the centre too.", "The shares of the highest filled and the lowest empty state are means over any states that are degenerate with them. Those within 0.3 eV can differ, since a flatter band nearby can outweigh that state.", "The remaining notes are on the crystal's structure and ground state.", "The gap in r²SCAN is typically 20 to 30% too narrow, by our tests."], "caution": "Some of these results are doubtful; see the notes after them.", "values": {"filled_shells": {"Zn 3d": {"electrons_per_atom": 9.9, "centre_eV": -4.45, "lower_mark_eV": -5.8, "upper_mark_eV": -2.5}, "P 3p": {"electrons_per_atom": 1.0, "centre_eV": -5.81, "lower_mark_eV": -7.2, "upper_mark_eV": -2.9}, "O 2p": {"electrons_per_atom": 5.2, "centre_eV": -3.47, "lower_mark_eV": -7.2, "upper_mark_eV": -0.9}}, "shares_within_0.3_eV_of_the_valence_band_top_percent": {"O 2p": 78, "Zn 3d": 20, "the rest": 2}, "shares_within_0.3_eV_of_the_conduction_band_bottom_percent": {"O 2p": 4, "Zn 3d": 1, "the rest": 95}, "shares_of_the_highest_filled_state_percent": {"O 2p": 78, "Zn 3d": 20, "the rest": 2}, "shares_of_the_lowest_empty_state_percent": {"O 2p": 2, "Zn 3d": 1, "the rest": 98}}, "structure": {"cell": {"a": 9.646, "b": 8.049, "c": 9.694, "beta": 118.07}, "sites": [["Zn", "2a", 0.0661, 0, 0.2249], ["Zn", "2a", 0.0887, 0.5811, 0.2963], ["Zn", "2a", 0.2108, 0.3186, 0.1006], ["Zn", "2a", 0.2444, 0.6352, 0.7608], ["Zn", "2a", 0.2571, 0.0177, 0.7545], ["Zn", "2a", 0.3009, 0.2907, 0.4139], ["Zn", "2a", 0.4206, 0.628, 0.2607], ["Zn", "2a", 0.4312, 0.0191, 0.2583], ["P", "2a", 0.0376, 0.3383, 0.537], ["P", "2a", 0.1343, 0.8303, 0.9798], ["P", "2a", 0.3621, 0.8283, 0.5047], ["P", "2a", 0.4505, 0.321, 0.9474], ["O", "2a", 0.0125, 0.8388, 0.0427], ["O", "2a", 0.0512, 0.4818, 0.649], ["O", "2a", 0.0738, 0.1741, 0.6289], ["O", "2a", 0.1125, 0.9834, 0.8752], ["O", "2a", 0.1137, 0.6679, 0.8887], ["O", "2a", 0.1262, 0.8275, 0.6076], ["O", "2a", 0.1573, 0.3816, 0.4785], ["O", "2a", 0.1986, 0.8036, 0.3644], ["O", "2a", 0.2458, 0.1332, 0.2476], ["O", "2a", 0.2611, 0.487, 0.2625], ["O", "2a", 0.2961, 0.8303, 0.123], ["O", "2a", 0.3078, 0.3085, 0.9732], ["O", "2a", 0.3762, -0.0021, 0.5824], ["O", "2a", 0.3951, 0.8257, 0.8976], ["O", "2a", 0.4027, 0.6826, 0.6167], ["O", "2a", 0.4314, 0.4789, 0.8468], ["O", "2a", 0.446, 0.1671, 0.8469], ["O", "2a", 0.4799, 0.8259, 0.4312]], "relaxed_in": "r²SCAN", "starting_structure": "a guess, made by putting other elements into another crystal's structure, and relaxing or resizing it with learned potentials"}, "ground_state": {"method": "r²SCAN", "program": "our DFT code", "energy_above_hull_meV_per_atom": 8, "magnetic_order": "none"}, "notes_on_the_results": {"notes": ["The rest of the states lies in shells that aren't named, such as most elements' outer s, or in no orbital, as between the atoms. At the conduction-band bottom it is so large that the named shells are a poor description. Most metals' empty p shells aren't projected on, so their neighbours' counts and shares take in part of that weight."]}, "run_times": {"this_property": ["Our DFT code, r²SCAN single point with density of states (60 atoms, 3×3×3 k-mesh, 7×7×7 k-mesh for the density of states): 10 min on 16 vCPUs (Intel Xeon)."]}}